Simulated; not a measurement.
{"material": "amorphous SiO₂/largely crystalline HfO₂ with an oxide layer of 75% Yb and 25% Ta", "family": "dipole layers between amorphous silica and largely crystalline hafnia", "design": {"dopant": "Yb", "codopant": "Ta", "share": 25}, "added_cations_1e14_per_cm2": {"Ta": 1.81, "Yb": 5.44}, "method": "Learned potentials made this structure. NEP89 quenched the two films, and PET-MAD relaxed them, and then, with every mass set to 25 u, melted the middle of the stack at 5000 K, held it at 3200 K for 4.5 ps, cooled it to 1400 K in 9 ps and then to 100 K, and relaxed it. r²SCAN in VASP at 420 eV (PAW, Γ point, dipole correction) then relaxed it for up to 12 steps, towards 0.12 eV/Å. Atoms tagged 0 stayed where the potentials put them, and those tagged 2 moved as one body. A threshold shift is the vacuum step of a blank, which is the same stack with a layer of HfO₂, less this stack's. The learned potential is poor for open 4f shells, so it melted Lu in place of Yb, and only the DFT relaxation tells the two apart. There Yb is trivalent, with its 4f electrons held in the core, so their levels are left out of the gap. Our DFT code has no PAW file of Eu, Gd or Yb with 4f in the core, so VASP calculated these cells. The undoped ones are our DFT code's.", "check_against_measurements": "This method missed its check: for six elements, differences between mean shifts were 0.32 V off, where 0.25 was allowed and predicting no change gives 0.44. That supports a large change's direction, and not its size. The other quantities are unchecked. No measured shift was compared for Yb.", "limits": "There is no silicon channel, gate metal or fixed charge, and the layer was put at the interface by hand. The potentials have no explicit long-range electrostatics. PET-MAD's energies favour large dipoles more than r²SCAN's do, so it probably exaggerates differences between layers. The slab's free faces can set its gap. The melt's height is fixed by an assumed volume for each oxide, which the added thickness mostly repeats.", "note": "This is one small glass. Its step scatters from glass to glass by 0.6 to 1.2 V, depending on the layer, so only the mean of many is a prediction. A state's shares are of its weight inside VASP's PAW spheres, and another division would give other shares.", "zero_of_the_shifts": "The blank only adds HfO₂ to HfO₂, which should shift nothing, yet its vacuum step lies 0.26 ± 0.05 V from that of the stack with no layer, for an unknown cause. So the zero of these shifts is unsure by about that much, and those from the blank were mostly more negative than the measured ones.", "threshold_shift_of_all_cells_V": {"mean": 0.003, "standard_error": 0.075, "cells": 128, "mean_from_the_stack_with_no_layer": 0.268}, "r2SCAN": {"vacuum_step_hafnia_less_silica_eV": 0.241, "slab_gap_eV": 3.321, "highest_filled_state_shares": {"O": 0.94, "Si": 0.0, "Hf": 0.06, "Yb": 0.0, "Ta": 0.0}, "lowest_empty_state_shares": {"O": 0.14, "Si": 0.01, "Hf": 0.11, "Yb": 0.01, "Ta": 0.73}, "threshold_shift_V": -1.834, "largest_force_left_eV_per_angstrom": 0.177, "dopants": {"Ta": {"effective_coordination_number": 4.47, "oxygen_bond_angstrom": 1.914, "share_of_its_oxygens_on_Si": 0.4, "share_of_its_oxygens_on_Hf": 0.6}, "Yb": {"effective_coordination_number": 4.54, "oxygen_bond_angstrom": 2.151, "share_of_its_oxygens_on_Si": 0.48, "share_of_its_oxygens_on_Hf": 0.52}}, "Si_O_Si_bridges": 39, "oxygens_on_one_Si": 18, "O_O_bonds": 0}, "structure_from_the_learned_potentials": {"cell_angstrom": [10.5, 10.5, 29.0], "elements": "O O O Si O Si O Si O O O Si Si O Si O Si O O Si O O O Si Si O O O Si Si O Si O Si O Si O Si O Si O O Si O Si O O O O Si O O O O O O O O O O Si O Si O Si O O O O O Si O O O O O Hf O Hf Hf Hf Hf O O O O Hf O O Hf O O Hf O O Hf O O Hf O O O Hf O O O O Hf O Hf Hf O O O Hf O Hf O Hf O Hf O O Hf O O O O O O O O O O Hf Hf O Hf O Hf O O Hf O Yb O O O Yb O O O Yb O O Yb Yb Yb O O O O Ta O O Ta", "tags": "0001011001011100000101101101110001101010100110110100101011000011010100011111211122112121222222122211211121212212221112121112222121121121221221121111111111111111111111", "positions_angstrom": [[5.747, 2.725, 7.475], [1.735, 3.892, 5.506], [0.318, 4.396, 7.653], [6.036, 3.256, 8.991], [6.294, 5.914, 7.335], [5.688, 1.064, 17.552], [1.299, 6.424, 9.215], [0.259, 4.372, 6.026], [9.318, 0.576, 5.245], [1.074, 1.615, 11.919], [5.131, 6.697, 5.239], [9.665, 8.714, 11.093], [0.717, 4.857, 9.169], [1.525, 8.499, 13.131], [8.843, 1.992, 5.905], [10.344, 5.91, 5.622], [7.461, 5.685, 8.437], [9.013, 8.357, 5.885], [1.593, 8.544, 7.609], [6.881, 7.992, 10.378], [6.5, 4.325, 5.284], [5.633, 8.78, 9.661], [9.79, 10.08, 11.957], [5.953, 2.95, 5.886], [1.473, 8.01, 9.092], [6.636, 7.88, 11.955], [3.918, 0.04, 8.472], [2.026, 4.024, 9.661], [3.481, 4.135, 10.372], [4.255, 8.944, 8.825], [9.634, 3.344, 5.415], [9.035, 6.769, 6.087], [1.346, 0.962, 8.277], [1.065, 9.978, 17.436], [8.378, 7.64, 14.452], [6.416, 5.857, 5.706], [0.411, 8.744, 10.022], [2.049, 9.017, 6.126], [6.453, 2.592, 10.414], [10.226, 0.905, 8.308], [7.076, 6.466, 9.797], [4.352, 7.884, 7.578], [3.193, 3.701, 6.234], [9.985, 4.703, 10.152], [6.412, 0.126, 14.817], [0.735, 9.336, 5.269], [2.975, 8.373, 9.757], [9.02, 2.15, 12.051], [9.304, 1.963, 7.474], [5.654, 7.928, 13.241], [8.743, 6.346, 7.659], [9.842, 10.011, 7.581], [3.735, 5.483, 11.172], [4.4, 3.028, 5.321], [8.292, 8.752, 10.199], [3.531, 5.275, 6.716], [4.68, 4.072, 9.268], [2.262, 9.53, 16.433], [7.236, 1.981, 5.57], [2.794, 10.474, 6.234], [9.833, 9.723, 5.981], [7.792, 6.409, 5.131], [10.074, 1.12, 11.482], [7.038, 6.632, 18.765], [3.943, 6.858, 6.342], [9.847, 1.097, 9.849], [7.516, 4.09, 8.754], [5.939, 9.191, 14.223], [2.828, 7.73, 5.528], [3.059, 2.506, 7.357], [2.815, 0.906, 7.586], [1.429, 3.052, 14.429], [2.215, 8.149, 20.309], [1.922, 3.025, 20.127], [10.467, 2.885, 17.452], [0.227, 7.843, 15.576], [0.405, 5.634, 23.438], [4.513, 4.926, 16.35], [8.933, 1.528, 16.711], [0.451, 7.26, 19.718], [2.156, 8.298, 22.334], [7.404, 5.635, 23.438], [9.039, 1.037, 18.786], [8.189, 8.464, 17.296], [7.405, 6.887, 21.855], [5.49, 8.177, 20.238], [9.154, 8.298, 22.336], [4.43, 1.972, 17.872], [7.402, 4.163, 22.05], [5.651, 3.047, 22.34], [0.403, 9.413, 22.051], [9.153, 4.487, 23.866], [7.406, 0.382, 23.444], [7.402, 1.636, 21.863], [3.609, 2.806, 11.365], [0.404, 0.381, 23.445], [5.659, 9.735, 23.866], [2.154, 4.484, 23.868], [7.626, 5.661, 14.28], [9.708, 5.309, 14.384], [7.407, 9.416, 22.047], [3.987, 7.661, 17.78], [8.025, 5.484, 20.042], [8.006, 10.487, 15.325], [5.649, 1.679, 23.817], [6.326, 0.28, 18.867], [2.152, 6.927, 23.806], [0.297, 2.144, 19.378], [5.654, 6.93, 23.808], [3.903, 5.634, 23.436], [6.02, 5.276, 17.607], [3.901, 4.161, 22.048], [9.152, 9.733, 23.869], [9.156, 1.677, 23.817], [2.201, 7.321, 16.968], [9.114, 8.181, 20.213], [0.277, 6.984, 13.702], [2.151, 1.674, 23.819], [3.32, 5.275, 14.852], [5.651, 4.489, 23.862], [0.151, 3.954, 15.608], [7.314, 5.178, 16.08], [10.262, 10.393, 16.448], [2.152, 3.044, 22.343], [0.404, 6.886, 21.853], [3.904, 6.887, 21.853], [2.156, 9.732, 23.864], [6.211, 1.323, 13.805], [9.156, 6.928, 23.81], [1.665, 5.365, 16.045], [7.227, 4.097, 18.795], [0.404, 1.634, 21.861], [1.945, 6.264, 18.687], [0.684, 8.505, 18.06], [9.152, 3.046, 22.342], [3.858, 7.072, 19.649], [3.901, 1.635, 21.861], [5.657, 8.298, 22.334], [5.695, 2.775, 20.325], [3.906, 0.382, 23.444], [3.909, 9.414, 22.05], [9.099, 3.124, 20.263], [7.421, 2.126, 19.563], [0.404, 4.161, 22.051], [5.66, 2.875, 12.593], [7.2, 4.376, 12.735], [3.195, 0.83, 13.623], [4.602, 5.215, 19.19], [2.719, 7.165, 11.771], [9.778, 7.384, 11.993], [3.926, 3.63, 13.707], [9.107, 2.778, 15.257], [7.265, 8.799, 19.28], [3.23, 7.274, 15.164], [5.759, 6.512, 13.991], [3.884, 3.227, 19.433], [3.0, 9.282, 14.382], [8.355, 3.746, 11.018], [9.801, 5.645, 19.424], [1.828, 5.834, 13.218], [5.518, 0.192, 16.189], [1.286, 0.599, 18.545], [2.482, 2.35, 13.011], [7.045, 2.02, 17.311], [4.171, 8.276, 12.718], [9.05, 8.791, 15.785]]}, "structure_after_r2SCAN": {"cell_angstrom": [10.5, 10.5, 29.0], "elements": "O O O Si O Si O Si O O O Si Si O Si O Si O O Si O O O Si Si O O O Si Si O Si O Si O Si O Si O Si O O Si O Si O O O O Si O O O O O O O O O O Si O Si O Si O O O O O Si O O O O O Hf O Hf Hf Hf Hf O O O O Hf O O Hf O O Hf O O Hf O O Hf O O O Hf O O O O Hf O Hf Hf O O O Hf O Hf O Hf O Hf O O Hf O O O O O O O O O O Hf Hf O Hf O Hf O O Hf O Yb O O O Yb O O O Yb O O Yb Yb Yb O O O O Ta O O Ta", "tags": "0001011001011100000101101101110001101010100110110100101011000011010100011111211122112121222222122211211121212212221112121112222121121121221221121111111111111111111111", "positions_angstrom": [[5.747, 2.725, 7.475], [1.735, 3.892, 5.506], [0.318, 4.396, 7.653], [6.036, 3.246, 8.994], [6.294, 5.914, 7.335], [5.346, 0.998, 17.395], [1.319, 6.397, 9.227], [0.259, 4.372, 6.026], [9.318, 0.576, 5.245], [1.012, 1.603, 11.887], [5.131, 6.697, 5.239], [9.659, 8.668, 11.075], [0.721, 4.828, 9.171], [1.388, 8.349, 13.176], [8.843, 1.992, 5.905], [10.344, 5.91, 5.622], [7.461, 5.685, 8.437], [9.013, 8.357, 5.885], [1.593, 8.544, 7.609], [6.885, 8.022, 10.334], [6.5, 4.325, 5.284], [5.685, 8.827, 9.568], [9.765, 10.035, 11.936], [5.953, 2.95, 5.886], [1.504, 7.988, 9.084], [6.557, 7.984, 11.893], [3.918, 0.04, 8.472], [2.021, 3.964, 9.606], [3.448, 4.067, 10.376], [4.264, 8.947, 8.82], [9.634, 3.344, 5.415], [9.035, 6.769, 6.087], [1.346, 0.962, 8.277], [0.772, 9.887, 17.339], [8.206, 7.535, 14.351], [6.416, 5.857, 5.706], [0.457, 8.692, 10.057], [2.049, 9.017, 6.126], [6.466, 2.544, 10.385], [10.226, 0.905, 8.308], [7.065, 6.479, 9.784], [4.352, 7.884, 7.578], [3.193, 3.701, 6.234], [9.986, 4.669, 10.15], [6.138, 0.025, 14.722], [0.735, 9.336, 5.269], [3.0, 8.344, 9.736], [8.96, 2.1, 12.043], [9.304, 1.963, 7.474], [5.492, 7.851, 13.105], [8.743, 6.346, 7.659], [9.842, 10.011, 7.581], [3.624, 5.411, 11.202], [4.4, 3.028, 5.321], [8.316, 8.738, 10.137], [3.531, 5.275, 6.716], [4.687, 4.063, 9.3], [1.96, 9.429, 16.328], [7.236, 1.981, 5.57], [2.794, 10.474, 6.234], [9.833, 9.723, 5.981], [7.792, 6.409, 5.131], [10.027, 1.08, 11.475], [6.642, 6.513, 18.65], [3.943, 6.858, 6.342], [9.822, 1.076, 9.839], [7.516, 4.09, 8.754], [5.616, 9.089, 14.166], [2.828, 7.73, 5.528], [3.059, 2.506, 7.357], [2.815, 0.906, 7.586], [1.384, 3.051, 14.436], [1.813, 8.019, 20.182], [1.517, 2.915, 20.022], [10.107, 2.789, 17.381], [-0.023, 7.712, 15.561], [-0.01, 5.504, 23.293], [4.17, 4.764, 16.267], [8.628, 1.423, 16.626], [0.049, 7.156, 19.594], [1.741, 8.168, 22.188], [6.988, 5.505, 23.293], [8.669, 0.924, 18.677], [7.868, 8.316, 17.214], [6.99, 6.757, 21.709], [5.087, 8.056, 20.11], [8.739, 8.168, 22.191], [4.098, 1.92, 17.717], [6.987, 4.033, 21.905], [5.236, 2.917, 22.195], [-0.012, 9.283, 21.905], [8.737, 4.357, 23.72], [6.99, 0.252, 23.299], [6.987, 1.506, 21.717], [3.568, 2.705, 11.318], [-0.011, 0.251, 23.299], [5.243, 9.605, 23.72], [1.739, 4.354, 23.722], [7.44, 5.565, 14.255], [9.497, 5.186, 14.351], [6.992, 9.286, 21.902], [3.6, 7.575, 17.69], [7.641, 5.387, 19.924], [7.693, 10.357, 15.288], [5.234, 1.549, 23.671], [5.969, 0.18, 18.693], [1.737, 6.797, 23.66], [-0.09, 2.007, 19.323], [5.239, 6.8, 23.663], [3.488, 5.504, 23.291], [5.668, 5.133, 17.519], [3.485, 4.031, 21.903], [8.737, 9.603, 23.723], [8.74, 1.547, 23.671], [1.835, 7.187, 16.877], [8.717, 8.062, 20.079], [0.094, 6.871, 13.709], [1.736, 1.544, 23.674], [2.94, 5.06, 14.814], [5.236, 4.359, 23.717], [-0.105, 3.785, 15.547], [6.995, 5.041, 16.007], [9.96, 10.301, 16.358], [1.737, 2.914, 22.198], [-0.012, 6.756, 21.708], [3.489, 6.757, 21.707], [1.741, 9.602, 23.718], [6.036, 1.2, 13.668], [8.741, 6.798, 23.665], [1.302, 5.264, 15.995], [6.841, 3.977, 18.703], [-0.012, 1.504, 21.716], [1.551, 6.151, 18.571], [0.349, 8.433, 17.978], [8.737, 2.916, 22.196], [3.462, 6.949, 19.539], [3.486, 1.505, 21.716], [5.242, 8.168, 22.188], [5.301, 2.646, 20.186], [3.491, 0.252, 23.298], [3.493, 9.284, 21.904], [8.701, 3.006, 20.136], [7.028, 2.017, 19.457], [-0.011, 4.031, 21.906], [5.568, 2.828, 12.533], [7.119, 4.29, 12.69], [3.046, 0.693, 13.651], [4.224, 5.1, 19.066], [2.477, 7.048, 11.733], [9.708, 7.317, 11.942], [3.832, 3.539, 13.651], [8.941, 2.56, 15.091], [6.862, 8.67, 19.158], [2.948, 7.059, 15.099], [5.668, 6.441, 13.827], [3.486, 3.106, 19.32], [2.923, 9.112, 14.392], [8.338, 3.714, 11.024], [9.391, 5.553, 19.267], [1.588, 5.681, 13.133], [5.151, 0.139, 16.024], [0.955, 0.536, 18.429], [2.427, 2.252, 13.025], [6.721, 1.925, 17.142], [3.995, 8.13, 12.59], [8.785, 8.687, 15.743]]}, "run_times": ["melt and quench of 2 cells with the learned potential PET-MAD, 64 runs (166 atoms): 2,061 to 5,567 s each on 4 vCPUs (AMD EPYC, Intel Xeon).", "r²SCAN relaxation in VASP, 128 runs (166 atoms): 935 to 7,889 s each on 16 vCPUs (AMD EPYC, Intel Xeon).", "HSE06 single point in VASP, 4 runs (166 atoms): 1,552 to 1,945 s each on 16 vCPUs (AMD EPYC)."]}